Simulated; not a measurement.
{"formula": "Pb2VO2(SeO3)2Cl", "space_group": "P2_1", "property": "relaxed structure and ground state", "method": {"name": "HSEsol", "program": "dft", "in_general": "The crystal is relaxed with density functional theory in a plane-wave PAW code, using HSEsol, a hybrid of PBEsol with a quarter of exact exchange at short range, with spin. DFT starts from a learned potential's guess (PET-MAD or PET-OMat) where that lies near the starting structure, and from the starting structure too where the guess goes far. A few collinear magnetic orders are tried wherever a moment survives, and the relaxation keeps the starting symmetry unless such an order lowers it. All this is at 0 K, for perfectly ordered crystals, without zero-point energy, spin–orbit coupling, a Hubbard U or long-range dispersion forces. Here r²SCAN relaxes each crystal first and searches its magnetic orders. HSEsol then relaxes it again on a coarser k-mesh, and its energy is corrected to the usual mesh by the change that r²SCAN shows between the two. In HSE06, where we tested it, that leaves an error of about 2 meV per atom in an insulator, and up to 20 in a metal. Where both functionals give a crystal no moments and a gap of over 0.15 eV, and r²SCAN shows that the coarser mesh displaces its structure, that is corrected in the same way.", "caveats": ["Spin–orbit coupling, which is left out, may narrow this gap. In our tests on 186 insulators with lead, pooled over methods from PBE and r²SCAN to hybrids and G₀W₀, it took 0.3 eV off the gap in the median, and up to 1.4.", "HSEsol keeps HSE06's screening length, which HSE06's authors chose partly by its agreement with 13 solids' measured band gaps, and this crystal may have been among them."]}, "structure": {"cell": {"a": 8.332, "b": 5.242, "c": 10.697, "beta": 112.27}, "sites": [["Pb", "2a", 0.1763, 0, 0.1879], ["Pb", "2a", 0.2984, 0.4565, 0.4997], ["V", "2a", 0.3522, 0.4711, 0.9405], ["Se", "2a", 0.129, 0.9611, 0.8057], ["Se", "2a", 0.4897, 0.4503, 0.2734], ["Cl", "2a", 0.1245, 0.94, 0.4436], ["O", "2a", 0.0844, 0.4112, 0.2562], ["O", "2a", 0.1366, 0.2332, 0.8924], ["O", "2a", 0.1854, 0.7366, 0.9339], ["O", "2a", 0.3273, 0.3812, 0.1268], ["O", "2a", 0.3358, 0.5131, 0.7887], ["O", "2a", 0.4178, 0.7041, 0.334], ["O", "2a", 0.4402, 0.2245, 0.3685], ["O", "2a", 0.4732, 0.1514, 0.9672]], "relaxed_in": "HSEsol", "starting_structure": "a measured one from the Crystallography Open Database", "before_relaxation": {"space_group": "P2_1", "cell": {"a": 8.333, "b": 5.317, "c": 10.71, "beta": 111.7}, "sites": [["Pb", "2a", 0.1767, 0, 0.1829], ["Pb", "2a", 0.2927, 0.458, 0.5025], ["V", "2a", 0.3467, 0.4774, 0.9432], ["Se", "2a", 0.125, 0.9668, 0.808], ["Se", "2a", 0.4919, 0.4532, 0.2748], ["Cl", "2a", 0.1195, 0.9442, 0.4466], ["O", "2a", 0.0885, 0.4186, 0.2591], ["O", "2a", 0.1312, 0.2324, 0.8981], ["O", "2a", 0.174, 0.7419, 0.9349], ["O", "2a", 0.3269, 0.3834, 0.1282], ["O", "2a", 0.3293, 0.5123, 0.7878], ["O", "2a", 0.424, 0.7131, 0.3324], ["O", "2a", 0.4433, 0.233, 0.3738], ["O", "2a", 0.4784, 0.1561, 0.9692]]}}, "values": {"volume_Å3_per_atom": 15.44, "density_g_per_cm3": 6.04, "formation_energy_eV_per_atom": -1.385, "band_gap_eV": 2.52, "least_direct_gap_eV": 2.71, "magnetic_order": "none"}, "measured": ["Measured at an unlisted temperature: a = 8.333 Å, b = 5.317 Å, c = 10.710 Å and β = 111.70° (Cao et al., Inorganic Chemistry, 2014; COD 4340646). The relaxed volume is 1.9% smaller. In the measured cell, the relaxed fractional coordinates put every atom within 0.10 Å of its measured place."], "notes_on_the_results": {"notes": ["Relaxed Pb₂VO₂(SeO₃)₂Cl: space group P2_1, 28 atoms in the primitive cell, 15.44 Å³ per atom, 6.04 g/cm³", "Neighbours: Pb1 has 5 O at 2.49 to 2.79 Å and 1 Cl at 2.94 Å [2 more O at 3.06 to 3.07 Å]. Pb2 has 6 O at 2.47 to 3.00 Å and 2 Cl at 2.87 and 3.02 Å. V has 6 O (2 at 1.59 to 1.70 and 4 at 1.92 to 2.13 Å, the nearest two 104° apart) [VO₆ octahedron, uneven bonds, angles 74 to 104°]. Se1 and Se2 have 3 O at 1.67 to 1.73 Å [SeO₃ trigonal pyramid]. Cl has 3 Pb (1 at 2.87, 1 at 2.94 and 1 at 3.02 Å). O1 has 1 Se at 1.67 Å and 2 Pb at 2.49 and 2.55 Å. O2 and O4 have 1 Se at 1.68 to 1.69 Å, 1 V at 2.09 to 2.13 Å (Se–O–V 119 to 120°) and 1 Pb at 2.57 to 2.79 Å. O3 has 1 Se at 1.73 Å and 1 V at 1.95 Å (Se–O–V 119°). O5 has 1 V at 1.59 Å and 1 Pb at 3.00 Å (V–O–Pb 166°). O6 and O7 have 1 Se at 1.69 to 1.71 Å and 3 Pb at 2.47 to 2.71 Å. O8 has 2 V at 1.70 and 1.92 Å (149° apart). The shortest Pb–Se distance is 3.37 Å, V–V 3.49 Å and Pb–Pb 3.91 Å.", "DFT ends in this structure both from the starting structure and from a learned potential's guess. Those two relaxations were in r²SCAN, from whose result HSEsol went on.", "Formation energy: −1.385 eV per atom, from fcc Pb (space group Fm-3m), bcc V (space group Im-3m, ferromagnetic in the lowest state that our search found in HSEsol, unlike the real metal), trigonal Se (space group P3_121), Cl₂ molecules and O₂ molecules.", "Magnetism: no moments.", "r²SCAN had relaxed the crystal to 15.87 Å³ per atom.", "Band gap (HSEsol): 2.52 eV, indirect, from a point near k = (0.01, 0.42, −0.41) to Γ. The least direct gap is 2.71 eV, at the zone-boundary point k = (0, 0, 0.5). Spin–orbit coupling, which is left out, may narrow this gap. In our tests on 186 insulators with lead, pooled over methods from PBE and r²SCAN to hybrids and G₀W₀, it took 0.3 eV off the gap in the median, and up to 1.4. On this structure r²SCAN's gap is 1.66 eV, and its least direct gap is 1.78 eV. Here k is in the reciprocal axes of the conventional cell."]}, "run_times": {"this_calculation": ["The learned potential PET-OMat, first guess at the structure, which DFT may not use (28 atoms): 10 s on 4 vCPUs (Intel Xeon).", "r²SCAN single point, 4 runs (28 atoms): from 10 s (24 k-points, spin-polarised) to 24 s (96 k-points) on 16 vCPUs (AMD EPYC), summing to 64 s.", "r²SCAN single point (28 atoms, 12 k-points): 22 s on 4 vCPUs (Intel Xeon).", "r²SCAN relaxation, 2 runs (28 atoms): 11 s (12 k-points, 7 steps) and 25 s (24 k-points, 12 steps) on 16 vCPUs (AMD EPYC).", "HSEsol relaxation (28 atoms, 12 k-points, 8 steps): 17 min on 16 vCPUs (AMD EPYC).", "r²SCAN single point with band energies, 2 runs (28 atoms, 24 k-points): 20 s (bands at 58 k-points) and 20 s (bands at 26 k-points) on 16 vCPUs (AMD EPYC).", "HSEsol single point with band energies (28 atoms, 30 k-points, bands at 3 k-points): 3.8 min on 16 vCPUs (AMD EPYC).", "Together these used 6.3 vCPU-hours."]}}